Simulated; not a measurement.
{"formula": "ReF5", "space_group": "C2/c", "property": "relaxed structure and formation energy", "method": {"name": "r²SCAN+rVV10", "program": "our DFT code", "known_error": "On crystals of molecules or chains in our tests, it missed measured formation enthalpies by 0.07 eV per atom and volumes by 3% on average; but in 131 F-rich crystals, r²SCAN+rVV10, mostly without a U, made every volume smaller than the measured one, by 6% on average. Its competing phases and elements may have used any of our builds. Put on one zero, their energies agreed within 0.13 meV per atom in nine of ten, but about one magnetic run in fifty ended in another state."}, "notes": ["The values with spin–orbit coupling rest on a further run, with no atom moved and the spins started along c. All the others leave it out. In our tests on six compounds, our DFT code and VASP differed by 0.01 eV per atom on average in the coupling's effect on the formation energy.", "The hull is built from a list of measured and predicted phases of these elements, in the same method. Most of those were relaxed by a learned potential and then loosely by DFT, which in a few left the potential's cell as it was.", "In our tests the cohesive energies of 22 transition metals missed by 0.4 eV per atom on average, and a compound carries its elements' errors in proportion.", "A label such as F1 counts that element's sites, in the structure's order.", "The formation energy is relative to hcp Re and F₂ molecules.", "Our list of phases has no other structure of this formula, so none was compared.", "Without a U, the gap in r²SCAN+rVV10 of a compound with moments on an open d shell can be several times too narrow.", "With spin–orbit coupling a gap in r²SCAN+rVV10 is usually too narrow, so it needn't be nearer the real one than the gap without.", "The magnetic orders were compared without spin–orbit coupling, which is strong on Re, and can change which is lowest.", "r²SCAN+rVV10 can choose the wrong magnetic order, or give one to a crystal that really has none."], "caution": "Some of these results are doubtful; see the notes after them.", "values": {"formation_energy_eV_per_atom": -2.306, "energy_above_hull_meV_per_atom": 18, "cohesive_energy_eV_per_atom": 4.38, "band_gap_eV": 1.14, "gap_is_direct": true, "least_direct_gap_eV": 1.14, "density_g_per_cm3": 6.0, "volume_Å3_per_atom": 12.98, "magnetic_order": "antiferromagnetic", "kind_of_order_is_decided_in_this_method": true, "net_moment_μB_per_formula_unit": 0.0, "formation_energy_with_spin_orbit_eV_per_atom": -2.295, "band_gap_with_spin_orbit_eV": 1.0, "dimensions_of_bonding": 1, "is_polar": false, "nearest_neighbours_Å": {"Re–F": 1.85}, "neighbours": {"Re": "6 F (4 at 1.85 and 2 at 2.00 Å) [ReF₆ octahedron]", "F1": "2 Re at 2.00 Å (136° apart)", "F2": "1 Re at 1.85 Å", "F3": "1 Re at 1.85 Å"}, "shortest_distances_of_other_pairs_Å": {"Re–Re": 3.72}, "lowest_mixture_of_other_formulas": [{"formula": "ReF6", "space_group": "Pnma", "share_of_atoms": 0.583, "formation_energy_eV_per_atom": -2.356, "structure_is_from": "the Materials Project"}, {"formula": "ReF4", "space_group": "P-1", "share_of_atoms": 0.417, "formation_energy_eV_per_atom": -2.28, "structure_is_from": "our own calculations"}], "energy_above_that_mixture_meV_per_atom": 18}, "structure": {"cell": {"a": 9.412, "b": 4.855, "c": 7.434, "beta": 113.49}, "sites": [["Re", "4a", 0, 0, 0], ["F", "4e", 0, 0.1532, 0.25], ["F", "8f", 0.0925, 0.3139, 0.9551], ["F", "8f", 0.193, 0.1514, 0.6403]], "relaxed_in": "r²SCAN+rVV10", "before_relaxation": {"source": "a calculated one from the Alexandria database", "space_group": "C2/c", "cell": {"a": 9.37, "b": 5.893, "c": 7.661, "beta": 114.05}, "sites": [["Re", "4a", 0, 0, 0], ["F", "4e", 0, 0.1202, 0.25], ["F", "8f", 0.0763, 0.2804, 0.9596], ["F", "8f", 0.2055, 0.1033, 0.635]]}}, "notes_on_the_results": {"notes": ["DFT reaches this structure both by itself and after a learned potential has taken the relaxation's first steps. No distortion of lower symmetry was looked for, except any that an order of spins or orbitals brings, so the crystal may be unstable against one.", "The crystal's relaxation moved far from the starting structure.", "Through its 6 F, Re shares corners with 2 Re (Re–F–Re 136°).", "The strongest bonds, judged by their lengths, form chains, and the shortest contact between those is F–F at 2.77 Å.", "The band gap is direct, at the zone-boundary point k = (0.5, 0.5, −0.5). The conduction bands are as low at the zone-boundary point k = (0.5, 0.5, 0), to within 0.01 eV. Here k is in the reciprocal axes of the conventional cell."]}, "run_times": {"relaxation_and_ground_state": ["The learned potential PET-MAD, first guess at the structure, which DFT may not use (12 atoms): 16 s on 4 vCPUs (AMD EPYC).", "Our DFT code, r²SCAN+rVV10 single point, 20 runs: from 5 s (12 atoms, 75 k-points, light settings) to 29 s (12 atoms, 96 k-points, spin-polarised, light settings) on 4 vCPUs, summing to 4.5 min.", "Our DFT code, r²SCAN+rVV10 single point, 2 runs (24 atoms, spin-polarised, light settings): 3 s (48 k-points) and 3 s (50 k-points) on one H100 GPU.", "Our DFT code, r²SCAN+rVV10 single point, 2 runs (24 atoms, spin-polarised, light settings): 5 s (48 k-points) and 6 s (60 k-points) on 16 vCPUs (AMD EPYC).", "Our DFT code, r²SCAN+rVV10 relaxation, 4 runs (12 atoms, spin-polarised): from 17 s (48 k-points, 8 steps) to 91 s (60 k-points, 9 steps) on 4 vCPUs, summing to 2.5 min.", "Our DFT code, r²SCAN+rVV10 relaxation, 2 runs (12 atoms, spin-polarised): 3 s (240 k-points, 2 steps) and 5 s (48 k-points, 12 steps) on one H100 GPU.", "Our DFT code, r²SCAN+rVV10 relaxation, 2 runs (12 atoms, spin-polarised, 2 steps): 7 s (60 k-points) and 9 s (240 k-points) on 16 vCPUs.", "Our DFT code, r²SCAN+rVV10 single point with band energies, 2 runs (12 atoms, 240 k-points, spin-polarised): 3 s (bands at 110 k-points) and 4 s (bands at 268 k-points) on one H100 GPU.", "Our DFT code, r²SCAN+rVV10 single point with band energies (12 atoms, 48 k-points, bands at 18 k-points, spin-polarised): 10 s on 4 vCPUs (Intel Xeon 6975P-C).", "Our DFT code, r²SCAN+rVV10+SOC single point with band energies (12 atoms, 48 k-points, bands at 18 k-points): 2.8 min on 4 vCPUs (Intel Xeon Platinum 8259CL).", "Our DFT code, r²SCAN+rVV10+SOC single point with band energies (12 atoms, 48 k-points, with a search for the band edges over many further k-points): 13 s on one H100 GPU.", "Together these used 48 vCPU-minutes and 35 s of an H100."]}}